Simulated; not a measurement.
{"formula": "Ni3PtN", "space_group": "Pm-3m", "property": "plasma frequency and Fermi velocity", "method": {"name": "r²SCAN", "program": "The DFT code and BoltzTraP2 26.3.1", "known_error": "In our tests on 28 metals, its plasma frequencies missed the measured ones by 13% in the median and were mostly too high, most of all in the magnets Fe and FeSn, at 1.7 and 2.6 times the measured."}, "notes": ["BoltzTraP2 interpolated the bands from 140 irreducible k-points. The sums over the Fermi surface are at 300 K, without spin–orbit coupling. The plasma frequency is Drude's, unscreened. All electrons are taken to have one mean free path λ, which isn't calculated. Correlations that make electrons heavier are left out.", "These are the figures of the magnetic order that is given, and can change much with that order."], "caution": "The crystal's structure or ground state is in some doubt; see the notes after the results.", "structure": {"cell": {"a": 3.772}, "sites": [["Ni", "3c", 0, 0.5, 0.5], ["Pt", "1a", 0, 0, 0], ["N", "1b", 0.5, 0.5, 0.5]], "relaxed_in": "r²SCAN", "starting_structure": "a calculated one from the Alexandria database"}, "values": {"plasma_frequency_eV": 4.78, "rms_fermi_velocity_1e5_m_per_s": 3.01, "resistivity_times_mean_free_path_1e-16_ohm_m2": 7.66, "spin_polarisation_of_current_percent": 26}, "ground_state": {"method": "r²SCAN", "program": "dft", "energy_above_hull_meV_per_atom": 42, "magnetic_order": "ferromagnetic"}, "notes_on_the_results": {"notes": ["The mean plasma frequency is 3.79 eV for the majority spin and 2.91 eV for the minority spin, which add in squares. In these sums the two spins have 0.27 and 0.77 states per eV and atom, with root-mean-square velocities of 4.66 and 2.13 × 10⁵ m/s. With one relaxation time, the current's spin polarisation is 26%, in favour of the majority spin.", "The remaining notes are on the crystal's structure and ground state.", "DFT often gives a metal weak moments that the real one lacks, so this one's may not be real."]}, "run_times": {"this_property": ["r²SCAN single point with band energies, 3 runs (5 atoms, 2,048 k-points, spin-polarised): from 14 s (bands at 60 k-points) to 29 s (bands at 320 k-points) on 4 vCPUs (AMD EPYC), summing to 61 s.", "BoltzTraP2, band interpolation and Boltzmann transport, 2 runs (5 atoms): 10 s (11 bands, 60 irreducible k-points) and 12 s (13 bands, 140 irreducible k-points) on 4 vCPUs (AMD EPYC).", "Together these used 5.5 vCPU-minutes."]}}